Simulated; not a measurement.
{"formula": "BaAg2SiTe3Se", "space_group": "Cm", "property": "dielectric response", "method": {"name": "r²SCAN perturbation theory for the field, and r²SCAN+rVV10 finite displacements for the vibrations, at 0 K", "program": "dft", "known_error": "In our tests against measurements, in r²SCAN, electronic permittivities over 5, in transition metals' compounds, were typically 16% too high (12 crystals), and static ones under 20 in those compounds were 13% off (10, mostly measured at room temperature)."}, "notes": ["In our tests on crystals that have gaps under 1.5 eV and no Pb or Bi, the electronic permittivity was up to 40% off.", "The indices and the reflectance, at normal incidence, hold well below the gap and above the vibrations, and the polarisability is by Clausius and Mossotti's relation. A single permittivity is a mean over directions, and the single index and the reflectance follow from the mean electronic permittivity. The principal indices are listed lowest first, and the birefringence is their spread.", "Tensors have x along a and y in the plane of a and b, and a Born tensor is that of the atom at its site's listed position, with a row for each direction of the field. An element's sites are numbered in the structure's order.", "The listed frequencies are harmonic, at Γ and transverse, with each degenerate set given once. Stability away from Γ wasn't calculated.", "The static permittivity is for a cell that keeps its shape, so it leaves out any part from a piezoelectric strain.", "The values leave out spin–orbit coupling.", "The remaining notes are on the crystal's structure and ground state.", "r²SCAN+rVV10 puts Cu's and Ag's filled d levels too high, so such a compound's gap is typically 0.6 to 1.1 eV too narrow, and can close."], "caution": "Some of these results are doubtful; see the notes after them.", "structure": {"cell": {"a": 8.71, "b": 10.627, "c": 6.682, "beta": 129}, "sites": [["Ag", "4b", 0, 0.2455, 0], ["Ba", "2a", 0.4704, 0, 0.4631], ["Si", "2a", 0.9923, 0, 0.5172], ["Te", "2a", 0.6442, 0, 0.1039], ["Te", "4b", 0.1497, 0.1951, 0.5064], ["Se", "2a", 0.0096, 0, 0.8706]], "relaxed_in": "r²SCAN+rVV10", "starting_structure": "a calculated one from the Open Quantum Materials Database"}, "values": {"static_permittivity": 12.2, "electronic_permittivity": 7.87, "ionic_permittivity": 4.31, "refractive_index": 2.81, "principal_refractive_indices": [2.595, 2.883, 2.927], "birefringence": 0.332, "reflectance_below_the_gap": 0.225, "electronic_polarisability_Å3_per_formula_unit": 39.9, "static_permittivity_tensor": [[10.0, 0, 0.7], [0, 14.1, 0], [0.7, 0, 12.4]], "electronic_permittivity_tensor": [[6.76, 0, 0.19], [0, 8.57, 0], [0.19, 0, 8.29]], "born_charges_e": [{"site": "Ag", "mean": 1.19, "tensor": [[0.48, 0.02, 0.03], [0.14, 1.62, 0.07], [-0.01, 0.11, 1.47]]}, {"site": "Ba", "mean": 2.75, "tensor": [[2.87, 0, -0.09], [0, 2.7, 0], [-0.02, 0, 2.69]]}, {"site": "Si", "mean": 2.45, "tensor": [[2.77, 0, -0.02], [0, 2.29, 0], [-0.15, 0, 2.29]]}, {"site": "Te1", "mean": -1.87, "tensor": [[-1.57, 0, -0.21], [0, -1.71, 0], [-0.06, 0, -2.33]]}, {"site": "Te2", "mean": -1.78, "tensor": [[-1.57, -0.14, -0.11], [0.03, -2.31, 0], [-0.07, 0, -1.45]]}, {"site": "Se", "mean": -2.16, "tensor": [[-1.89, 0, 0.48], [0, -1.9, 0], [0.38, 0, -2.7]]}], "infrared_active_frequencies_cm-1": [7, 19, 26, 46, 64, 66, 77, 93, 97, 97, 104, 108, 112, 118, 130, 145, 148, 175, 348, 354, 400], "permittivity_that_each_adds": [0.29, 0.19, 0.01, 0.04, 0.13, 0.05, 0.89, 0.13, 0.67, 0.92, 0.07, 0.0, 0.03, 0.0, 0.19, 0.16, 0.11, 0.0, 0.16, 0.13, 0.14], "other_optical_frequencies_cm-1": [], "highest_polar_longitudinal_frequency_cm-1": 411}, "ground_state": {"method": "r²SCAN+rVV10", "program": "dft", "energy_above_hull_meV_per_atom": 38, "magnetic_order": "none"}, "notes_on_the_results": {"notes": ["The least direct gap is only 0.54 eV in r²SCAN+rVV10, whose gaps are usually too narrow, so the electronic permittivity and the figures that grow with it may be too large. In our tests r²SCAN's ε∞ was 7% above measurement in GaAs, but 29% in Cu₂O, whose band edge has d states.", "Of the 4.31 that the ions add to the mean permittivity, 0.92 comes from the vibration at 97 cm⁻¹ (kinetic energy 51% Ba and 39% Te), 0.89 from that at 77 cm⁻¹ (38% Ba, 29% Se, 17% Te and 12% Ag) and 0.67 from that at 97 cm⁻¹ (43% Ba, 38% Te and 13% Se). The lowest vibration that adds 0.1 or more is at 7 cm⁻¹ (96% Ag), and adds 0.29. The polar vibrations' mean frequency, weighted by what each adds and taken over inverse squares, is 27 cm⁻¹.", "The lowest optical vibration's kinetic energy is 96% Ag, and the highest one's 82% Si and 16% Se.", "The lowest frequency is too near zero to tell whether the crystal would distort, since for such a vibration a real one under 20 cm⁻¹ can't be told from an imaginary one."]}, "run_times": {"this_property": ["r²SCAN+rVV10 finite-difference Γ-point phonons with their ground state, 2 runs (8 atoms): 6.3 min (168 k-points) and 17 min (648 k-points) on 16 vCPUs (Intel Xeon).", "r²SCAN DFPT permittivity and Born charges with their ground state (8 atoms, 168 k-points, further k-points of its own for the field's response): 3.7 min on 16 vCPUs (Intel Xeon).", "Together these used 7.2 vCPU-hours."]}}